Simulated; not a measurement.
{"series": "Competing phases: rutile TiO₂ with n times 1 Ga for Ti and 1 V for Ti, in the lowest arrangement found, stress-free", "what_changes": "the share", "about": "These values are gathered from the members' own records, and the series may have further members that aren't given here. A pair of members is compared in the methods that have both. The methods disagree on it if two put it in opposite orders, each by more than any stated margin, and it's otherwise too close to tell if one is within that margin. Signs are counted likewise. A percentage is null where the mean size is within the margin. Agreement between methods doesn't show that they're right.", "quantities": [{"quantity": "the anatase phase's energy over the rutile one's, in meV per formula unit", "methods_and_checks": [{"for": ["n = 0"], "about": "DFT in VASP at 0 K, in small ordered cells, from structures that the learned potential PET-MAD proposed. Each functional has its own relaxations, but for HSE06, which is on the r²SCAN+rVV10 structures. Of the checks against measurements that bear on such cells, r²SCAN+rVV10 passed none and missed 1, as the members' records say. Every method here puts undoped anatase, brookite and α-PbO₂-type TiO₂ below rutile, though all three are measured to lie above it."}, {"for": ["n = 1 in 16 formula units, Ti₁₄GaVO₃₂", "n = 1 in 8 formula units, Ti₆GaVO₁₆"], "about": "DFT in VASP at 0 K, in small ordered cells, from structures that the learned potential PET-MAD proposed. Each functional has its own relaxations, but for HSE06, which is on the r²SCAN+rVV10 structures. Of the checks against measurements that bear on such cells, r²SCAN+rVV10 passed none and missed 1, as the members' records say. A doped cell is one arrangement in one shape of cell, either of which can decide the sign of a change. Every method here puts undoped anatase, brookite and α-PbO₂-type TiO₂ below rutile, though all three are measured to lie above it."}], "members": [{"member": "n = 0", "r²SCAN+rVV10": -4.3, "PBEsol": -62.8, "LDA": -34.6, "HSE06": -91.3}, {"member": "n = 1 in 16 formula units, Ti₁₄GaVO₃₂", "r²SCAN+rVV10": 20.1, "PBEsol": -37.2, "LDA": -9.8, "HSE06": -65.9}, {"member": "n = 1 in 8 formula units, Ti₆GaVO₁₆", "r²SCAN+rVV10": 37.1, "PBEsol": -19.0, "LDA": 2.5, "HSE06": -39.5}], "agreement": {"margin": 1.5, "all methods": {"on_each_member's_sign": {"agree": 1, "disagree": 2}, "on_each_pair's_order": {"agree": 3, "disagree": 0}}, "PBEsol against r²SCAN+rVV10": {"on_each_member's_sign": {"agree": 1, "disagree": 2}, "on_each_pair's_order": {"agree": 3, "disagree": 0}, "mean_difference": -57.3, "mean_absolute_difference_as_percent_of_the_mean_size": 279.5, "mean_absolute_difference_in_changes_between_members_as_percent_of_their_mean_size": 5.8}, "LDA against r²SCAN+rVV10": {"on_each_member's_sign": {"agree": 2, "disagree": 1}, "on_each_pair's_order": {"agree": 3, "disagree": 0}, "mean_difference": -31.6, "mean_absolute_difference_as_percent_of_the_mean_size": 154.1, "mean_absolute_difference_in_changes_between_members_as_percent_of_their_mean_size": 11.4}, "HSE06 against r²SCAN+rVV10": {"on_each_member's_sign": {"agree": 1, "disagree": 2}, "on_each_pair's_order": {"agree": 3, "disagree": 0}, "mean_difference": -83.2, "mean_absolute_difference_as_percent_of_the_mean_size": 405.9, "mean_absolute_difference_in_changes_between_members_as_percent_of_their_mean_size": 25.1}}}, {"quantity": "the α-PbO₂-type phase's energy over the rutile one's, in meV per formula unit", "methods_and_checks": [{"for": ["n = 0"], "about": "DFT in VASP at 0 K, in small ordered cells, from structures that the learned potential PET-MAD proposed. Each functional has its own relaxations, but for HSE06, which is on the r²SCAN+rVV10 structures. Of the checks against measurements that bear on such cells, r²SCAN+rVV10 passed none and missed 1, as the members' records say. Every method here puts undoped anatase, brookite and α-PbO₂-type TiO₂ below rutile, though all three are measured to lie above it."}, {"for": ["n = 1 in 16 formula units, Ti₁₄GaVO₃₂", "n = 1 in 8 formula units, Ti₆GaVO₁₆"], "about": "DFT in VASP at 0 K, in small ordered cells, from structures that the learned potential PET-MAD proposed. Each functional has its own relaxations, but for HSE06, which is on the r²SCAN+rVV10 structures. Of the checks against measurements that bear on such cells, r²SCAN+rVV10 passed none and missed 1, as the members' records say. A doped cell is one arrangement in one shape of cell, either of which can decide the sign of a change. Every method here puts undoped anatase, brookite and α-PbO₂-type TiO₂ below rutile, though all three are measured to lie above it."}], "members": [{"member": "n = 0", "r²SCAN+rVV10": -26.6, "PBEsol": -22.4, "LDA": -28.5, "HSE06": -6.2}, {"member": "n = 1 in 16 formula units, Ti₁₄GaVO₃₂", "r²SCAN+rVV10": -29.4, "PBEsol": -22.9, "LDA": -30.9, "HSE06": -9.1}, {"member": "n = 1 in 8 formula units, Ti₆GaVO₁₆", "r²SCAN+rVV10": -35.8, "PBEsol": -28.5, "LDA": -42.0, "HSE06": -9.5}], "agreement": {"margin": 1.5, "all methods": {"on_each_member's_sign": {"agree": 3, "disagree": 0}, "on_each_pair's_order": {"agree": 1, "disagree": 0, "too_close_to_tell": 2}}, "PBEsol against r²SCAN+rVV10": {"on_each_member's_sign": {"agree": 3, "disagree": 0}, "on_each_pair's_order": {"agree": 2, "disagree": 0, "too_close_to_tell": 1}, "mean_difference": 6.0, "mean_absolute_difference_as_percent_of_the_mean_size": 19.6, "mean_absolute_difference_in_changes_between_members_as_percent_of_their_mean_size": 33.7}, "LDA against r²SCAN+rVV10": {"on_each_member's_sign": {"agree": 3, "disagree": 0}, "on_each_pair's_order": {"agree": 3, "disagree": 0}, "mean_difference": -3.2, "mean_absolute_difference_as_percent_of_the_mean_size": 10.5, "mean_absolute_difference_in_changes_between_members_as_percent_of_their_mean_size": 51.1}, "HSE06 against r²SCAN+rVV10": {"on_each_member's_sign": {"agree": 3, "disagree": 0}, "on_each_pair's_order": {"agree": 2, "disagree": 0, "too_close_to_tell": 1}, "mean_difference": 22.3, "mean_absolute_difference_as_percent_of_the_mean_size": 73.0, "mean_absolute_difference_in_changes_between_members_as_percent_of_their_mean_size": 65.2}}}]}